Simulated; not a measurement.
{"formula": "Pd5PtSb2", "space_group": "Pbam", "property": "electric field gradients and quadrupole couplings", "method": {"name": "r²SCAN", "program": "our DFT code", "known_error": "These runs use's own PAW data, which differ from the ground state's."}, "notes": ["The gradients are for atoms at rest. Vzz is the tensor's principal value of largest size. A coupling is the size of eQVzz/h, for the isotope's tabulated quadrupole moment Q (Stone, IAEA, INDC(NDS)-0833, 2021). A site's number counts its element's sites in the structure's order.", "Spin–orbit coupling is left out, which can move the gradients at and beside Pt and Sb. In our tests it moved some heavy elements' by next to nothing, and Bi's in Bi₂Se₃ by over half.", "We haven't compared a gradient at Pt with measurement, so the known error doesn't cover it."], "caution": "Some of these results are doubtful; see the notes after them.", "values": {"sites": {"Pd1": {"Vzz_1e21_V_per_m2": -9.46, "asymmetry": 0.01, "isotope": "105Pd", "quadrupole_coupling_size_MHz": 151, "highest_NQR_line_MHz": 45.3}, "Pd2": {"Vzz_1e21_V_per_m2": -9.55, "asymmetry": 0.04, "isotope": "105Pd", "quadrupole_coupling_size_MHz": 152, "highest_NQR_line_MHz": 45.7}, "Pd3": {"Vzz_1e21_V_per_m2": -9.94, "asymmetry": 0.04, "isotope": "105Pd", "quadrupole_coupling_size_MHz": 159, "highest_NQR_line_MHz": 47.5}, "Pt": {"Vzz_1e21_V_per_m2": -20.9, "asymmetry": 0.06, "Vzz_axis": "at 89° to its shortest bond (to Sb)"}, "Sb": {"Vzz_1e21_V_per_m2": 0.84, "asymmetry": 0.18, "isotope": "121Sb", "quadrupole_coupling_size_MHz": 11.0, "highest_NQR_line_MHz": 3.28}}}, "structure": {"cell": {"a": 5.692, "b": 11.382, "c": 4.029}, "sites": [["Pd", "2a", 0, 0, 0], ["Pd", "4g", -0.0009, 0.2506, 0], ["Pd", "4h", 0.246, 0.1265, 0.5], ["Pt", "2c", 0, 0.5, 0], ["Sb", "4h", 0.2461, 0.3757, 0.5]], "relaxed_in": "r²SCAN", "starting_structure": "a calculated one from the Alexandria database"}, "ground_state": {"method": "r²SCAN", "program": "our DFT code", "energy_above_hull_meV_per_atom": 83, "magnetic_order": "none"}, "notes_on_the_results": {"notes": ["Among the atoms of Pt, Vzz lies along 2 different directions.", "By Löwdin's projections in our DFT code, Pt's d orbitals hold 9.12 electrons, and dxy + dx²−y² − (dxz + dyz)/2 − dz² is −0.09, with z along the axis of Vzz. These counts move charge from anions to cations, so they compare only between sites with like neighbours, and to about 0.03 electron. A positive imbalance makes Vzz more positive, but uneven p orbitals, which aren't counted, often outweigh it.", "The gradient at Pd1, Pd2, Pd3 and Pt is what is left of large parts that cancel. In our repeats of gradients over 0.3 × 10²¹ V/m² that passed our other checks, our DFT code's and VASP's sizes differed by over a quarter at 3 of 36 sites of Pd.", "At Pd1, Pd2, Pd3 and Sb, a coarser mesh of k-points may change the gradient by up to a quarter, or by 0.04 × 10²¹ V/m² where it is small."]}, "run_times": {"this_property": ["Our DFT code, r²SCAN single point with electric field gradients (16 atoms, 704 k-points): 2.9 min on 4 vCPUs (Intel Xeon).", "Our DFT code, r²SCAN single point with electric field gradients on a coarser k-mesh as a check (16 atoms, 324 k-points): 48 s on 4 vCPUs (Intel Xeon).", "Our DFT code, r²SCAN single point (16 atoms, 324 k-points): 41 s on 16 vCPUs (Intel Xeon).", "Together these used 26 vCPU-minutes."]}}